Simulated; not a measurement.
{"formula": "Ca2AtBr3", "space_group": "R-3m", "property": "refractive index and optical absorption", "method": {"name": "r²SCAN with spin–orbit coupling, by independent particles, with the shift that would give HSE06's gap without the coupling, and without excitons, local fields or phonons", "program": "dft", "known_error": "In our tests it missed 15 measured gaps of compounds of Tl, Pb or Bi by 0.4 eV on average, mostly too low, and eight refractive indices were 4% too high."}, "notes": ["Each transition is smeared by 0.1 eV, which limits how well an onset is placed.", "Local fields would lower the index and the absorption most for light polarised perpendicular to its layers. In our tests on four layered semiconductors, that index less the one within the layers was 0.2 to 0.6 too high, so a large birefringence may be half the real one, and a small one many times too small or of the wrong sign.", "The onsets rest on HSE06's gap, which is too narrow in such halides, and leave out excitons, which lower a real edge and so take back part of that error. In our tests on five, that gap lay from 1.5 eV under the measured edge of absorption to 0.3 above it.", "The remaining notes are on the crystal's structure and ground state.", "Nearly all the compounds of At from which the hull is built are copies of like elements' compounds, so a missing competing phase is likelier than usual.", "Spin–orbit coupling, left out unless a result names it, is strong in At. In our r²SCAN tests it raised four astatides' formation energies by 0.2 eV per At atom, lowered KAtF₄'s by as much, and narrowed the astatides' gaps by up to 0.9 eV.", "The gap of a halide in r²SCAN+rVV10 is typically 25 to 35% too narrow, by our tests.", "With spin–orbit coupling a gap in r²SCAN+rVV10 is usually too narrow, so it needn't be nearer the real one than the gap without."], "structure": {"cell": {"a": 8.592, "c": 20.07}, "sites": [["Ca", "3a", 0, 0, 0], ["Ca", "9e", 0.5, 0, 0], ["At", "6c", 0, 0, 0.2331], ["Br", "18h", 0.1649, 0.8351, 0.5913]], "relaxed_in": "r²SCAN+rVV10", "starting_structure": "a guess, made by putting other elements into another crystal's structure, with its cell estimated from like compounds, by learned potentials and a fit to DFT's volumes"}, "values": {"refractive_index_at_long_wavelengths": 1.85, "electronic_permittivity": 3.41, "refractive_index_at_589_nm": 1.9, "refractive_index_at_589_nm_by_polarisation": {"across c": 1.9, "along c": 1.89}, "birefringence_at_long_wavelengths": 0.011, "birefringence_at_589_nm": 0.01, "abbe_number": 25, "onset_of_direct_absorption_at_1_per_μm_eV": 4.22, "onset_above_band_gap_eV": 0.16, "onset_of_direct_absorption_at_10_per_μm_eV": 4.84, "direct_absorption_at_589_nm_per_μm": 0, "efficiency_of_an_ideal_solar_cell_0.5_μm_thick_by_direct_absorption_percent": 0.0}, "ground_state": {"method": "r²SCAN+rVV10", "program": "dft", "energy_above_hull_meV_per_atom": 10, "magnetic_order": "none"}, "notes_on_the_results": {"notes": ["Every transition is moved up by 0.61 eV, which without the coupling would make the least direct gap 4.72 eV, as in HSE06. The coupling narrows r²SCAN's least direct gap by 0.66 eV, to 3.45 eV, which the shift makes 4.06 eV. It narrows r²SCAN's band gap by 0.66 eV, and the same change turns the 4.72 eV in HSE06 into 4.06 eV.", "Some polarisation reaches 1 per μm at 4.07 eV, and at 4.39 eV all of them do, a spread of 0.31 eV. By axis, it is first reached at 4.39 eV across c and 4.07 eV along c.", "Up to 11 eV, the mean ε₂, smoothed by 0.1 eV, has peaks of 5.0 at 6.9 eV and 4.8 at 8.6 eV.", "Without the coupling, by the same functional and shift, absorption would reach 1 per μm at 4.83 eV, which is 0.11 eV above its band gap of 4.72 eV; the spread between polarisations would be 0.35 eV; the index at 589 nm would be 1.88; the Abbe number would be 27.9; a film's efficiency would be 0.0%."]}, "run_times": {"this_property": ["r²SCAN single point, 2 runs (12 atoms): 23 s (3×3×3 k-mesh) and 31 s (98 k-points) on 4 vCPUs (Intel Xeon).", "r²SCAN single point with band energies, 2 runs (12 atoms, 3×3×3 k-mesh): 22 s (bands at 3 k-points) and 38 s (bands at 35 k-points) on 4 vCPUs (Intel Xeon).", "HSE06 single point with band energies (12 atoms, 16 k-points, bands at 2 k-points): 26 s on 16 vCPUs (AMD EPYC).", "r²SCAN+SOC single point with band energies (12 atoms, 3×3×3 k-mesh, with a search for the band edges over many further k-points): 91 s on 16 vCPUs (AMD EPYC).", "r²SCAN+SOC single point with independent-particle optics (12 atoms, 4×4×4 k-mesh, 12×12×12 k-mesh for the optics, 186 empty bands): 35 min on 32 vCPUs (Intel Xeon).", "r²SCAN single point with independent-particle optics (12 atoms, 4×4×4 k-mesh, 12×12×12 k-mesh for the optics, 93 empty bands): 2.2 min on 16 vCPUs (AMD EPYC).", "r²SCAN single point with independent-particle optics (12 atoms, 50 k-points, 93 empty bands, k·p interpolation between the k-points): 12 min on 4 vCPUs (Intel Xeon).", "Together these used 21 vCPU-hours."]}}